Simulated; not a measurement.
{"formula": "BaLa2Te3", "space_group": "P-3m1", "property": "Bader charges", "method": {"name": "r²SCAN+rVV10, with Bader's analysis of the density", "program": "our DFT code", "known_error": "In our tests on over 100 crystals, our DFT code's and VASP's mean charges of an element differed by 0.01 e in the median, and by about 0.3 e at most, in perchlorates, where our DFT code's match a calculation with all the electrons."}, "notes": ["Sites are numbered by element in the order of the structure's list, and are given only where an element's atoms differ by 0.05 e or more.", "A Bader charge is not an oxidation state: in a salt it's usually smaller, and in an alloy it also counts how the atoms share the space.", "Our own script averages the atoms' charges, and gives any maximum of the density on a bond between two like atoms of a non-metal or metalloid to those atoms.", "Electrons between the atoms, as in an electride, count as an atom's unless the density has a maximum there.", "The values leave out spin–orbit coupling."], "structure": {"cell": {"a": 4.669, "c": 11.56}, "sites": [["Ba", "1a", 0, 0, 0], ["La", "2d", "1/3", "2/3", 0.3479], ["Te", "1b", 0, 0, 0.5], ["Te", "2d", "1/3", "2/3", 0.8153]], "relaxed_in": "r²SCAN+rVV10", "starting_structure": "a calculated one from the Open Quantum Materials Database"}, "values": {"mean_charges_e": {"Ba": 1.32, "La": 1.53, "Te": -1.46}, "charges_of_unlike_sites_e": {"Te1": -1.54, "Te2": -1.42}, "mean_basin_volumes_Å3": {"Ba": 29.0, "La": 25.1, "Te": 46.3}}, "ground_state": {"method": "r²SCAN+rVV10", "program": "our DFT code", "energy_above_hull_meV_per_atom": 15, "magnetic_order": "none"}, "run_times": {"this_property": ["Our DFT code, r²SCAN+rVV10 single point with Bader charges (6 atoms, 540 k-points): 24 s on 4 vCPUs (AMD EPYC)."]}}